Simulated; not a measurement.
{"formula": "GdBiO2Br2", "space_group": "P4mm", "property": "orbital make-up of the electronic states", "method": {"name": "r²SCAN+rVV10, with Löwdin's projections of the states", "program": "our DFT code", "known_error": "In our tests on 61 crystals, our DFT code and VASP agreed within 0.05 eV on a centre and 1 point on a share nine times in ten, but another choice of orbitals often changes a share by 10 to 60% of itself, and typically moves a centre by 0.1 eV, or by 0.3 for an early metal's d and 0.7 for a metal's p."}, "notes": ["Our DFT code projects the states on free atoms' orbitals, made orthogonal by Löwdin's method, and our own script averages over energy, so counts and shares are approximate.", "A shell's centre is the mean energy of the middle 80% of its filled states, over all its element's atoms, and its marks are the means around their 10% and 90% points. Its count includes its share of the bonds, so a formally empty shell has one too.", "What a shell has below the lowest energy that is counted, as in the 2s bands of N, O and F, is left out, so its count can be short.", "r²SCAN puts Gd's filled 4f states about 3 eV too high, and its empty ones too low.", "Energies are from the valence-band top, and states are counted down to −12 eV, or −17 for Bi 6s. A shell may have gaps between its marks, so its centre is a mean and needn't be a level. Weight in a distant band can pull a mark far out, and the centre too.", "The shares of the highest filled and the lowest empty state are means over any states that are degenerate with them. Those within 0.3 eV can differ, since a flatter band nearby can outweigh that state.", "The rest of the states lies in shells that aren't named, such as most elements' outer s, or in no orbital, as between the atoms. Most metals' empty p shells aren't projected on, so their neighbours' counts and shares take in part of that weight.", "The d shell of Gd is wide enough to take in part of the neighbours' states, so its weight in the filled states can be too high.", "These states are calculated without spin–orbit coupling, which would split Bi 6p, Br 4p and Gd 4f.", "The remaining notes are on the crystal's structure and ground state.", "Without spin–orbit coupling, a wide gap in r²SCAN+rVV10 of an oxide of Bi is typically within about 10% of the measured edge of absorption.", "With spin–orbit coupling a gap in r²SCAN+rVV10 is usually too narrow, so it needn't be nearer the real one than the gap without.", "r²SCAN+rVV10 can choose the wrong magnetic order, or give one to a crystal that really has none."], "caution": "The crystal's structure or ground state is in some doubt; see the notes after the results.", "structure": {"cell": {"a": 3.905, "c": 8.024}, "sites": [["Gd", "1a", 0, 0, 0], ["Bi", "1b", 0.5, 0.5, 0.3], ["O", "2c", 0.5, 0, 0.1478], ["Br", "1a", 0, 0, 0.5027], ["Br", "1b", 0.5, 0.5, 0.8128]], "relaxed_in": "r²SCAN+rVV10", "starting_structure": "a calculated one, made by putting other elements into a structure from the Materials Project or the Crystallography Open Database and relaxing it with the learned potential PET-OMat"}, "values": {"filled_shells": {"Gd 5d": {"electrons_per_atom": 1.2, "centre_eV": -2.79, "lower_mark_eV": -4.4, "upper_mark_eV": -1.2}, "Gd 4f": {"electrons_per_atom": 7.1, "centre_eV": -3.22, "lower_mark_eV": -3.5, "upper_mark_eV": -2.7}, "Bi 6s": {"electrons_per_atom": 1.8, "centre_eV": -8.21, "lower_mark_eV": -9.9, "upper_mark_eV": -0.9}, "Bi 6p": {"electrons_per_atom": 1.4, "centre_eV": -3.45, "lower_mark_eV": -4.5, "upper_mark_eV": -1.3}, "O 2p": {"electrons_per_atom": 4.9, "centre_eV": -2.52, "lower_mark_eV": -4.7, "upper_mark_eV": -1.0}, "Br 4p": {"electrons_per_atom": 5.4, "centre_eV": -1.56, "lower_mark_eV": -3.3, "upper_mark_eV": -0.5}}, "shares_within_0.3_eV_of_the_valence_band_top_percent": {"Br 4p": 61, "O 2p": 22, "Bi 6s": 12, "Gd 5d": 1, "Bi 6p": 1, "Gd 4f": 1, "the rest": 1}, "shares_within_0.3_eV_of_the_conduction_band_bottom_percent": {"Bi 6p": 76, "Br 4p": 4, "Gd 5d": 2, "O 2p": 2, "Bi 6s": 1, "the rest": 14}, "shares_of_the_highest_filled_state_percent": {"Br 4p": 49, "O 2p": 29, "Bi 6s": 17, "Gd 5d": 2, "Bi 6p": 1, "Gd 4f": 1, "the rest": 1}, "shares_of_the_lowest_empty_state_percent": {"Bi 6p": 79, "Gd 5d": 2, "Br 4p": 2, "Bi 6s": 1, "the rest": 15}}, "ground_state": {"method": "r²SCAN+rVV10", "program": "our DFT code", "energy_above_hull_meV_per_atom": 3, "magnetic_order": "antiferromagnetic"}, "notes_on_the_results": {"notes": ["The remaining notes are on the crystal's structure and ground state.", "The crystal's relaxation moved far from the starting structure."]}, "run_times": {"this_property": ["Our DFT code, r²SCAN+rVV10 single point with density of states (12 atoms, 75 k-points, 700-point k-mesh for the density of states, spin-polarised): 43 s on 16 vCPUs (Intel Xeon)."]}}